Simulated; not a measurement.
{"formula": "ScNi6Ge6", "space_group": "Immm", "property": "optical response and colour of a metal", "method": {"name": "r²SCAN", "program": "dft", "known_error": "In our tests on 21 metals, its reflectance near 633 nm missed the measured one by 4 percentage points in the median, but by 19 to 28 in copper, TiN and AuAl₂, and in an earlier test by 38 in VN."}, "notes": ["The spectrum is that of independent particles, without local fields or spin–orbit coupling. The free electrons' damping isn't calculated, but taken as 0.1 eV. The transitions between bands are smeared by 0.1 eV, and their lifetimes, which would smooth peaks and dips, are left out.", "A reflectance is a flat surface's at normal incidence, and the colour is that of its mirror reflection in daylight. They and ε are means over polarisations. The film is free-standing and has that mean ε, and the sunlight is AM1.5G. The sphere is far smaller than the wavelength, and a value for a range is a mean over photon energy. The dip is the lowest clear local minimum from 390 to 750 nm, and its place is only rough.", "The lowest plasmon is taken as the first energy at which ε₁ rises through zero with an ε₂ under 2, or under 5 if that zero is sharp. The strongest peak of energy loss can lie far higher. Over 8 eV ε₁ often grazes zero, so the plasmon can be many eV wide, and another zero could have counted. Its energy hasn't been tested against measurement."], "structure": {"cell": {"a": 5.083, "b": 7.737, "c": 8.745}, "sites": [["Sc", "2a", 0, 0, 0], ["Ni", "4h", 0, 0.2432, 0.5], ["Ni", "8k", 0.25, 0.25, 0.25], ["Ge", "4g", 0, 0.3415, 0], ["Ge", "4i", 0, 0, 0.331], ["Ge", "4j", 0.5, 0, 0.1628]], "relaxed_in": "r²SCAN", "starting_structure": "a calculated one from the Alexandria database"}, "values": {"unscreened_plasma_energy_of_free_electrons_eV": 3.29, "least_unscreened_plasma_energy_over_polarisations_eV": 2.47, "polarisation_of_plasmon_and_onset": "along b", "lowest_plasmon_eV": 18.3, "interband_onset_eV": null, "reflectance_percent": {"450 nm": 46, "550 nm": 50, "633 nm": 50, "650 nm": 51}, "permittivity_at_633_nm": {"ε1": 4.1, "ε2": 20}, "dip_in_reflectance": {"wavelength_nm": 400, "reflectance_percent": 41}, "interband_ε2": {"0.5 eV": 69, "0.75 eV": 43, "1 eV": 31, "1.25 eV": 29, "1.5 eV": 20, "2 eV": 19, "3 eV": 13, "5 eV": 13}, "colour_CIELAB": {"L*": 76, "a*": -1, "b*": 4, "C*": 4}, "sunlight_absorbed_by_an_opaque_piece_percent": 46, "daylight_through_a_10_nm_film_percent": 24, "width_of_hyperbolic_range_eV": 0.0, "absorption_of_a_small_sphere_in_water_um2_per_um3": {"400 to 700 nm": 14, "700 to 1350 nm": 5.5}, "mean_interband_ε2_from_800_to_2500_nm": 35}, "ground_state": {"method": "r²SCAN", "program": "dft", "energy_above_hull_meV_per_atom": 39, "magnetic_order": "none"}, "notes_on_the_results": {"notes": ["The free electrons' plasma energy is 3.29 eV (2.8 along a, 4.3 along b and 2.5 along c). The plasmon is given for light polarised along b, where the crystal conducts best. That polarisation's ε₁ first rises through zero at 1.66 eV, but with an ε₂ of 15 that is too damped to count as a plasmon. The lowest zero that is sharp, or has little loss, is the plasmon at 18.30 eV.", "Up to 8 eV, the mean ε₂ of the transitions between bands has a local peak of 16 at 3.8 eV. For light polarised along b, the ε₂ of the transitions between bands is already over 1 at 0.3 eV, the lowest energy that is looked at, so no onset is given. A clear window, in which it stays under 1 just above the plasmon, is looked for only where the plasmon lies under 5 eV.", "At 633 nm, depending on the polarisation, it reflects 51% along a, 48% along b and 52% along c, a contrast of 3 points by the unrounded values.", "The absorption of a small sphere of it in water has no strong, clear peak between 0.5 and 5 eV, but rises to 39 μm² per μm³ by 5 eV. The sphere's plasmon needs ε₁ near −3.5 and a small ε₂.", "From 0.3 eV, the lowest energy that is looked at, to 1.66 eV, ε₁ is negative for one polarisation and positive for another, and that is the widest of several such stretches. But to count as hyperbolic it has to be larger in size than ε₂ in both, and no such range is 0.05 eV wide. Within that stretch it comes nearest at 1.16 eV, where ε is 11 + 30i along a, −16 + 33i along b and 8.2 + 29i along c."]}, "run_times": {"this_property": ["r²SCAN single point with independent-particle optics (13 atoms, 360 k-points, 193 bands, k·p interpolation between the k-points): 3.7 min on 4 vCPUs (Intel Xeon)."]}}